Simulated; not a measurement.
{"formula": "Ba2Pd4Ga3Sn", "space_group": "P-4m2", "property": "orbital make-up of the electronic states", "method": {"name": "r²SCAN, with Löwdin's projections of the states", "program": "our DFT code", "known_error": "In our tests on 61 crystals, our DFT code and VASP agreed within 0.05 eV on a centre and 1 point on a share nine times in ten, but another choice of orbitals often changes a share by 10 to 60% of itself, and typically moves a centre by 0.1 eV, or by 0.3 for an early metal's d and 0.7 for a metal's p."}, "notes": ["Our DFT code projects the states on free atoms' orbitals, made orthogonal by Löwdin's method, and our own script averages over energy, so counts and shares are approximate.", "A shell's centre is the mean energy of the middle 80% of its filled states, over all its element's atoms, and its marks are the means around their 10% and 90% points. Its count includes its share of the bonds, so a formally empty shell has one too.", "Energies are from the Fermi level, and states are counted down to −12 eV, or −17 for Ba 5p, Ga 4s, Ga 4p, Sn 5s and Sn 5p. A shell may have gaps between its marks, so its centre is a mean and needn't be a level. Weight in a distant band can pull a mark far out, and the centre too.", "Densities of states are of both spins, and are converged to about 5%, except beside narrow peaks and in dips. Those at the Fermi level are averaged over about 0.1 eV, so beside a steep edge they take in its tail.", "The rest of the states lies in shells that aren't named, such as most elements' outer s, or in no orbital, as between the atoms. Most metals' empty p shells aren't projected on, so their neighbours' counts and shares take in part of that weight.", "The empty d shell of Ba is projected on for the shares, and not for the counts.", "The d shell of Ba is wide enough to take in part of the neighbours' states, so its weight at the Fermi level can be too high.", "These states are calculated without spin–orbit coupling, which would split Ba 5p and Sn 5p."], "values": {"filled_shells": {"Ba 5p": {"electrons_per_atom": 5.9, "centre_eV": -13.38, "lower_mark_eV": -13.5, "upper_mark_eV": -12.2}, "Pd 4d": {"electrons_per_atom": 9.4, "centre_eV": -3.14, "lower_mark_eV": -4.3, "upper_mark_eV": -2.1}, "Ga 4s": {"electrons_per_atom": 1.4, "centre_eV": -6.14, "lower_mark_eV": -7.7, "upper_mark_eV": -1.4}, "Ga 4p": {"electrons_per_atom": 2.2, "centre_eV": -2.5, "lower_mark_eV": -6.4, "upper_mark_eV": -0.3}, "Sn 5s": {"electrons_per_atom": 1.5, "centre_eV": -7.27, "lower_mark_eV": -8.9, "upper_mark_eV": -1.7}, "Sn 5p": {"electrons_per_atom": 2.8, "centre_eV": -2.72, "lower_mark_eV": -6.4, "upper_mark_eV": -0.3}}, "states_at_the_fermi_level_per_eV_per_atom": 0.5, "mean_states_per_eV_per_atom_in_ranges_from_the_fermi_level": {"−1.5 to 0 eV": 0.46, "−0.3 to 0 eV": 0.55, "0 to 0.3 eV": 0.44, "0 to 1.5 eV": 0.48}, "shares_at_the_fermi_level_percent": {"Ga 4p": 35, "Ba 5d": 19, "Pd 4d": 18, "Sn 5p": 14, "Ga 4s": 4, "Sn 5s": 1, "the rest": 8}, "states_at_the_fermi_level_per_eV_per_atom_of_its_element": {"Ba 5d": 0.49, "Pd 4d": 0.23, "Ga 4s": 0.073, "Ga 4p": 0.58, "Sn 5s": 0.039, "Sn 5p": 0.69}}, "structure": {"cell": {"a": 4.584, "c": 10.485}, "sites": [["Ba", "2g", 0, 0.5, 0.2402], ["Pd", "1a", 0, 0, 0], ["Pd", "1b", 0.5, 0.5, 0], ["Pd", "2g", 0, 0.5, 0.6354], ["Ga", "1c", 0.5, 0.5, 0.5], ["Ga", "2g", 0, 0.5, 0.8883], ["Sn", "1d", 0, 0, 0.5]], "relaxed_in": "r²SCAN", "starting_structure": "a calculated one from the Alexandria database"}, "ground_state": {"method": "r²SCAN", "program": "our DFT code", "energy_above_hull_meV_per_atom": 61, "magnetic_order": "none"}, "repeats": [{"of": "the analysis of the shells", "report": ["Our own script projected VASP's r²SCAN states of our DFT code's structure on free atoms' orbitals, made orthogonal by Löwdin's method, so counts and shares are approximate.", "Filled states per atom, of the shells that this analysis covers, with their centre, and in brackets their mean energies around the 10% and the 90% mark: Ba 5p, 5.9 electrons at −13.37 eV (−13.51 to −12.27); Pd 4d, 9.4 electrons at −3.13 eV (−4.29 to −2.08); Ga 4s, 1.4 electrons at −6.14 eV (−7.74 to −1.41); Ga 4p, 2.2 electrons at −2.51 eV (−6.40 to −0.29); Sn 5s, 1.5 electrons at −7.24 eV (−8.94 to −1.68); Sn 5p, 2.8 electrons at −2.73 eV (−6.33 to −0.32).", "Energies are from the Fermi level, and states are counted down to −12 eV, or −17 for Ba 5p, Ga 4s, Ga 4p, Sn 5s and Sn 5p. A shell may have gaps between its marks, and a little weight in a distant band can pull either one far out."]}, {"of": "the analysis of the Fermi level", "report": ["Our own script projected VASP's r²SCAN states of our DFT code's structure on free atoms' orbitals, made orthogonal by Löwdin's method, so counts and shares are approximate.", "States at the Fermi level, per eV and per atom of each element: Ba 5d 0.466, Pd 4d 0.223, Ga 4s 0.070, Ga 4p 0.551, Sn 5s 0.039 and Sn 5p 0.660. So the states there are 19% Ba 5d, 19% Pd 4d, 4% Ga 4s, 34% Ga 4p, 1% Sn 5s, 14% Sn 5p and 9% in other orbitals. The d shell of Ba is wide enough to take in part of its neighbours' states, so its share can be too high.", "All the states, of both spins, per eV and atom: 0.480 at the Fermi level. Below it they average 0.552 over 0.3 eV and 0.463 over 1.5 eV, and above it 0.441 and 0.482.", "Within 1.5 eV of the Fermi level, and averaged over about 0.1 eV, that density is highest (0.58) at −0.25 eV. It is lowest (0.27) at the lower end of that range."]}], "notes_on_the_results": {"notes": ["Within 1.5 eV of the Fermi level the density of states, per eV and atom and averaged over about 0.1 eV, is highest (0.58) at −0.25 eV. Within 1.5 eV of the Fermi level it is lowest (0.27) at the lower end of that range."]}, "run_times": {"this_property": ["Our DFT code, r²SCAN single point with density of states, 2 runs (10 atoms, 256 k-points, 1,372-point k-mesh for the density of states): 43 to 48 s each on 16 vCPUs (AMD EPYC).", "Of these, the runs added for the analysis of the shells (methods run: r²SCAN) used 11 vCPU-minutes.", "Of these, the runs added for the analysis of the Fermi level (methods run: r²SCAN) used 13 vCPU-minutes.", "A calculation may also rest on runs that weren't added for it."]}}